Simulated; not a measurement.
{"formula": "V2FeRh5", "space_group": "Pbam", "property": "Bader charges", "method": {"name": "r²SCAN, with Bader's analysis of the density", "program": "our DFT code", "known_error": "In our tests on over 100 crystals, our DFT code's and VASP's mean charges of an element differed by 0.01 e in the median, and by about 0.3 e at most, in perchlorates, where our DFT code's match a calculation with all the electrons."}, "notes": ["Sites are numbered by element in the order of the structure's list, and are given only where an element's atoms differ by 0.05 e or more.", "A Bader charge is not an oxidation state: in a salt it's usually smaller, and in an alloy it also counts how the atoms share the space.", "Our own script averages the atoms' charges, and gives any maximum of the density on a bond between two like atoms of a non-metal or metalloid to those atoms.", "Electrons between the atoms, as in an electride, count as an atom's unless the density has a maximum there.", "The remaining notes are on the crystal's structure and ground state.", "r²SCAN puts the magnetic metals Cr, Fe and Co too low in energy beside many of their compounds, so one that has been made can seem unstable, most of all where that element is among its competing phases.", "r²SCAN can give a metal moments that are too large, or that the real one lacks, and can choose the wrong order."], "caution": "The crystal's structure or ground state is in some doubt; see the notes after the results.", "structure": {"cell": {"a": 5.303, "b": 10.566, "c": 3.797}, "sites": [["V", "4g", 0.2349, 0.3732, 0], ["Fe", "2b", 0, 0, 0.5], ["Rh", "2d", 0, 0.5, 0.5], ["Rh", "4g", 0.2316, 0.1202, 0], ["Rh", "4h", 0.0242, 0.7532, 0.5]], "relaxed_in": "r²SCAN", "starting_structure": "a calculated one from the Alexandria database"}, "values": {"mean_charges_e": {"V": 1.24, "Fe": 0.39, "Rh": -0.57}, "charges_of_unlike_sites_e": {"Rh1": -0.59, "Rh2": -0.61, "Rh3": -0.53}, "mean_basin_volumes_Å3": {"V": 9.3, "Fe": 10.7, "Rh": 15.4}}, "ground_state": {"method": "r²SCAN", "program": "our DFT code", "energy_above_hull_meV_per_atom": 25, "magnetic_order": "antiferromagnetic"}, "notes_on_the_results": {"notes": ["The remaining notes are on the crystal's structure and ground state.", "In its magnetic order, a distortion shifts atoms by up to 0.01 Å, which is averaged out in the structure that is given."]}, "run_times": {"this_property": ["Our DFT code, r²SCAN single point with Bader charges (32 atoms, 224 k-points, spin-polarised): 5.2 min on 16 vCPUs (Intel Xeon)."]}}